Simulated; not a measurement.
{"formula": "Ra2PI", "space_group": "R-3m", "property": "spin–orbit splittings at the band edges", "method": {"name": "r²SCAN with spin–orbit coupling", "program": "dft", "known_error": "In our tests on 11 semiconductors with no atom heavier than tellurium, r²SCAN's split-off energies were typically 5% under the measured ones (in Carrier and Wei, arXiv:cond-mat/0403409), while its gaps are usually too narrow, and its spin splittings have had only one test against measurement (Sakano et al., arXiv:1205.3005)."}, "notes": ["The bands, and so the gap, were made self-consistent with spin–orbit coupling, with no atom moved.", "The crystal has an inversion, which with time reversal keeps every level twofold, so no band's spins are split.", "Coordinates of k are in the reciprocal axes of the conventional cell.", "The remaining notes are on the crystal's structure and ground state.", "Nearly all the compounds of Ra from which the hull is built are copies of like elements' compounds, so a missing competing phase is likelier than usual.", "The gap in r²SCAN+rVV10 is typically 20 to 30% too narrow, by our tests.", "With spin–orbit coupling a gap in r²SCAN+rVV10 is usually too narrow, so it needn't be nearer the real one than the gap without."], "structure": {"cell": {"a": 4.858, "c": 25.562}, "sites": [["Ra", "6c", 0, 0, 0.2663], ["P", "3a", 0, 0, 0], ["I", "3b", 0, 0, 0.5]], "relaxed_in": "r²SCAN+rVV10", "starting_structure": "a guess, made by putting other elements into another crystal's structure, with its cell estimated from like compounds, by learned potentials and a fit to DFT's volumes"}, "values": {"r²SCAN_gap_without_the_coupling_eV": 1.51, "r²SCAN_gap_with_the_coupling_eV": 1.4, "valence_top_at": "zone-boundary point k = (0, 0.5, 1)", "conduction_bottom_at": "zone-boundary point k = (0, 0.5, 1)", "valence_spin_splitting_meV": 0, "valence_spin_splitting_coefficient_α_eV_Å": 0, "conduction_spin_splitting_meV": 0, "conduction_spin_splitting_coefficient_α_eV_Å": 0}, "ground_state": {"method": "r²SCAN+rVV10", "program": "dft", "energy_above_hull_meV_per_atom": 0, "magnetic_order": "none"}, "notes_on_the_results": {"notes": ["Without the coupling, the valence edge at the zone-boundary point k = (0, 0.5, 1) has three levels within 711 meV. With it, the second pair of levels there lies 229 meV lower than the first, and the third 874 meV lower. The closest fit to one threefold level has a split-off energy of 389 meV. That doesn't count as a value, since levels so far apart may be unrelated, and fit by chance.", "Without the coupling, the conduction edge isn't a threefold level that lies clear of the other bands, so it gets no split-off energy."]}, "run_times": {"this_property": ["r²SCAN single point, 2 runs (4 atoms): 8 s (50 k-points) and 24 s (256 k-points) on 4 vCPUs (Intel Xeon).", "r²SCAN single point with band energies, 3 runs (4 atoms, 50 k-points): from 9 s (bands at 31 k-points) to 13 s (bands at 56 k-points) on 4 vCPUs (Intel Xeon), summing to 33 s.", "r²SCAN+SOC single point with band energies (4 atoms, 50 k-points, with a search for the band edges over many further k-points): 52 s on 16 vCPUs (Intel Xeon).", "Together these used 18 vCPU-minutes."]}}